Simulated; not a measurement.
{"formula": "Sn2S3", "space_group": "P2_1/m", "property": "band gap under pressure", "method": {"name": "r²SCAN+rVV10, from cells of slightly less and more volume with the shape and atoms relaxed, at 0 K", "program": "dft", "known_error": "In our tests of r²SCAN on nine mostly stiff crystals without moments, the gap's dE/d ln V was on average 1.0 eV from the measured one and its dE/dP 7 meV per GPa, though a soft crystal's error per GPa can be many times that."}, "notes": ["Its molecules, chains or layers are only weakly bound to one another, so the modulus, and any slope per GPa, is rough.", "The slopes leave out spin–orbit coupling, which can change them."], "caution": "The crystal's structure or ground state is in some doubt; see the notes after the results.", "structure": {"cell": {"a": 7.651, "b": 3.755, "c": 8.511, "beta": 98.19}, "sites": [["Sn", "2e", 0.1163, 0.25, 0.3408], ["Sn", "2e", 0.6715, 0.25, 0.1319], ["S", "2e", 0.1152, 0.25, 0.8987], ["S", "2e", 0.5564, 0.25, 0.8297], ["S", "2e", 0.7972, 0.25, 0.4401]], "relaxed_in": "r²SCAN+rVV10", "starting_structure": "a calculated one from the Alexandria database"}, "values": {"gap_slope_with_pressure_meV_per_GPa": -190, "gap_slope_with_log_volume_eV": 4.37, "least_direct_gap_slope_with_log_volume_eV": 3.59, "hydrostatic_bulk_modulus_GPa": 23.0}, "ground_state": {"method": "r²SCAN+rVV10", "program": "dft", "energy_above_hull_meV_per_atom": 72, "band_gap_eV": 0.55, "band_gap_with_spin_orbit_eV": 0.54, "magnetic_order": "none"}, "notes_on_the_results": {"notes": ["With 2% less and more volume (steps of 0.02 in ln V), and the shape and atoms relaxed, the pressure changes by +0.51 and −0.41 GPa, which is a bulk modulus of 23.0 GPa. Each 1% of volume changes a by 0.94%, b by −0.02% and c by 0.16%, and the angles too.", "The r²SCAN+rVV10 gap changes by −87 meV when squeezed and by +88 meV when stretched, so dE/d ln V is 4.37 eV and dE/dP is −189.7 meV per GPa.", "The least direct gap changes by −73 meV when squeezed and by +71 meV when stretched, so its dE/d ln V is 3.59 eV and its dE/dP is −155.9 meV per GPa.", "The remaining notes are on the crystal's structure and ground state.", "The crystal lies 72 meV per atom above another structure of this formula, a measured one (COD 9011236) in space group Pnma.", "At its size, the gap in r²SCAN+rVV10 is typically 20 to 40% too narrow, by our tests, and can be under half the real one."]}, "run_times": {"this_property": ["r²SCAN+rVV10 relaxation in a fixed cell, 9 runs (10 atoms, 150 k-points): from 13 s (5 steps) to 18 s (4 steps) on 16 vCPUs (AMD EPYC), summing to 2.4 min.", "r²SCAN+rVV10 single point with band energies, 3 runs (10 atoms, 96 k-points, bands at 50 k-points): 6 to 8 s each on 16 vCPUs (AMD EPYC), summing to 21 s.", "Together these used 43 vCPU-minutes."]}}